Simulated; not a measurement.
{"formula": "Ca4RhCu", "space_group": "C2/c", "property": "electric field gradients and quadrupole couplings", "method": {"name": "r²SCAN", "program": "dft", "known_error": "In our tests on 74 crystals, 83 quadrupole couplings of various elements lay typically 10% from the measured ones, and within 25% four times in five, though small ones can be far off."}, "notes": ["The gradients are for atoms at rest. Vzz is the tensor's principal value of largest size. A coupling is the size of eQVzz/h, for the isotope's tabulated quadrupole moment Q (Stone, IAEA, INDC(NDS)-0833, 2021). A site's number counts its element's sites in the structure's order."], "caution": "Some of these results are doubtful; see the notes after them.", "values": {"sites": {"Ca1": {"Vzz_1e21_V_per_m2": -1.73, "asymmetry": 0.05, "isotope": "43Ca", "quadrupole_coupling_size_MHz": 1.7, "highest_NQR_line_MHz": 0.365}, "Ca2": {"Vzz_1e21_V_per_m2": -2.17, "asymmetry": 0.91, "isotope": "43Ca", "quadrupole_coupling_size_MHz": 2.14, "highest_NQR_line_MHz": 0.417}, "Rh": {"Vzz_1e21_V_per_m2": -9.95, "asymmetry": 0.33}, "Cu": {"Vzz_1e21_V_per_m2": 2.36, "asymmetry": 0.15, "Vzz_axis": "at 29° to its shortest bond (to Ca)", "isotope": "63Cu", "quadrupole_coupling_size_MHz": 12.5, "highest_NQR_line_MHz": 6.29}}}, "structure": {"cell": {"a": 9.282, "b": 13.577, "c": 6.459, "beta": 124.07}, "sites": [["Ca", "8f", 0.1232, 0.1733, 0.0959], ["Ca", "8f", 0.2055, 0.4397, 0.2699], ["Rh", "4e", 0, 0.0011, 0.25], ["Cu", "4e", 0, 0.6376, 0.25]], "relaxed_in": "r²SCAN", "starting_structure": "a calculated one from the Alexandria database"}, "ground_state": {"method": "r²SCAN", "program": "dft", "energy_above_hull_meV_per_atom": 31, "magnetic_order": "none"}, "notes_on_the_results": {"notes": ["By Löwdin's projections, Cu's d orbitals hold 9.80 electrons, and dxy + dx²−y² − (dxz + dyz)/2 − dz² is +0.01, with z along the axis of Vzz. These counts move charge from anions to cations, so they compare only between sites with like neighbours, and to about 0.03 electron. A positive imbalance makes Vzz more positive, but uneven p orbitals, which aren't counted, often outweigh it.", "At Ca1, Ca2 and Rh, a coarser mesh of k-points may change the gradient by up to a quarter, or by 0.04 × 10²¹ V/m² where it is small.", "Where the asymmetry is near 1, Vzz's sign and axis say little."]}, "run_times": {"this_property": ["r²SCAN single point with electric field gradients, 2 runs (12 atoms): 14 s (288 k-points) and 30 s (588 k-points) on 16 vCPUs (AMD EPYC).", "r²SCAN single point (12 atoms, 288 k-points): 20 s on 16 vCPUs (AMD EPYC).", "Together these used 17 vCPU-minutes."]}}